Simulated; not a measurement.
{"formula": "CaP2S6", "space_group": "C2/c", "property": "electric field gradients and quadrupole couplings", "method": {"name": "r²SCAN", "program": "dft", "known_error": "In our tests on 74 crystals, 83 quadrupole couplings of various elements lay typically 10% from the measured ones, and within 25% four times in five, though small ones can be far off."}, "notes": ["The gradients are for atoms at rest. Vzz is the tensor's principal value of largest size. A coupling is the size of eQVzz/h, for the isotope's tabulated quadrupole moment Q (Stone, IAEA, INDC(NDS)-0833, 2021). A site's number counts its element's sites in the structure's order.", "The remaining notes are on the crystal's structure and ground state.", "The gap in r²SCAN is typically 20 to 30% too narrow, by our tests."], "structure": {"cell": {"a": 12.207, "b": 12.173, "c": 5.93, "beta": 103.18}, "sites": [["Ca", "4e", 0, 0.1313, 0.25], ["P", "8f", 0.21, 0.4216, 0.2524], ["S", "8f", 0.1209, 0.0803, 0.6998], ["S", "8f", 0.134, 0.2908, 0.0971], ["S", "8f", 0.1469, 0.434, 0.5568]], "relaxed_in": "r²SCAN", "starting_structure": "a calculated one from the Alexandria database"}, "values": {"sites": {"Ca": {"Vzz_1e21_V_per_m2": 1.93, "asymmetry": 0.4, "isotope": "43Ca", "quadrupole_coupling_size_MHz": 1.91, "highest_NQR_line_MHz": 0.402}, "P": {"Vzz_1e21_V_per_m2": -3.97, "asymmetry": 0.65}, "S1": {"Vzz_1e21_V_per_m2": 19.4, "asymmetry": 0.12, "Vzz_axis": "towards a neighbouring P", "isotope": "33S", "quadrupole_coupling_size_MHz": 32.6, "highest_NQR_line_MHz": 16.3}, "S2": {"Vzz_1e21_V_per_m2": 19.4, "asymmetry": 0.24, "Vzz_axis": "towards a neighbouring P", "isotope": "33S", "quadrupole_coupling_size_MHz": 32.6, "highest_NQR_line_MHz": 16.5}, "S3": {"Vzz_1e21_V_per_m2": -21.6, "asymmetry": 0.67, "Vzz_axis": "at 88° to its shortest bond (to P)", "isotope": "33S", "quadrupole_coupling_size_MHz": 36.2, "highest_NQR_line_MHz": 19.4}}}, "ground_state": {"method": "r²SCAN", "program": "dft", "energy_above_hull_meV_per_atom": 90, "magnetic_order": "none"}, "notes_on_the_results": {"notes": ["By Löwdin's projections, S1's p orbital along the axis of Vzz holds 1.18 electrons, and the two across it 1.74 each on average; S2's p orbital along the axis of Vzz holds 1.16 electrons, and the two across it 1.73 each on average; S3's p orbital along the axis of Vzz holds 1.82 electrons, and the two across it 1.26 each on average. These counts move charge from anions to cations, so they compare only between sites with like neighbours, and to about 0.03 electron. In our tests such counts followed large changes of a gradient, but not always those of about 10%."]}, "run_times": {"this_property": ["r²SCAN single point with electric field gradients (18 atoms, 90 k-points): 8 s on 16 vCPUs (AMD EPYC).", "r²SCAN single point (18 atoms, 90 k-points): 9 s on 16 vCPUs (AMD EPYC).", "Together these used 4.5 vCPU-minutes."]}}